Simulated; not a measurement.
{"formula": "RbB3O5", "space_group": "P2_12_12_1", "property": "piezoelectric response", "method": {"name": "r²SCAN, from the Berry phases and stresses of strained cells, the Born charges and the vibrations at Γ, at 0 K", "program": "dft", "known_error": "In our tests of r²SCAN on three crystals like wurtzite, d₃₃ was 2 to 20% from the measured one, and a soft crystal's coefficients, or those whose electrons' and atoms' parts largely cancel, can be much further off."}, "notes": ["The coefficients are the independent ones of one domain, in Voigt's notation, with x along a and y in the plane of a and b. e is for a held strain, and d for a free crystal. Both change sign in the inverted crystal.", "The remaining notes are on the crystal's structure and ground state.", "The gap in r²SCAN is typically 20 to 30% too narrow, by our tests."], "values": {"largest_longitudinal_e_C_per_m2": 0.16, "largest_longitudinal_d_pC_per_N": 2.9, "largest_shear_d_pC_per_N": 9.5, "size_of_hydrostatic_d_pC_per_N": 0.0, "largest_longitudinal_g_mV_m_per_N": 61.6, "largest_thickness_coupling_k2_percent": 1.3, "largest_shear_thickness_coupling_k2_percent": 3.1, "largest_clamped_film_e31f_C_per_m2": 0.33, "largest_harvesting_figure_GPa": 2.5, "e_C_per_m2": {"e14": 0.33, "e25": 0.05, "e36": 0.05}, "d_pC_per_N": {"d14": 9.5, "d25": 2.8, "d36": 2.9}, "elastic_constants_GPa": {"C11": 21.7, "C12": 11.7, "C13": 20.4, "C22": 64.8, "C23": 22.2, "C33": 124, "C44": 34.8, "C55": 17.5, "C66": 16.4}}, "structure": {"cell": {"a": 6.226, "b": 8.461, "c": 8.735}, "sites": [["Rb", "4a", 0.134, 0.1566, 0.3964], ["B", "4a", 0.128, 0.21, 0.7974], ["B", "4a", 0.1315, 0.4996, 0.7563], ["B", "4a", 0.2149, 0.3805, 0.0087], ["O", "4a", 0.0909, 0.061, 0.7435], ["O", "4a", 0.1292, 0.3357, 0.6997], ["O", "4a", 0.1736, 0.2298, 0.9515], ["O", "4a", 0.2175, 0.5072, 0.9131], ["O", "4a", 0.2359, 0.3946, 0.1628]], "relaxed_in": "r²SCAN", "starting_structure": "a measured one from the Crystallography Open Database"}, "ground_state": {"method": "r²SCAN", "program": "dft", "energy_above_hull_meV_per_atom": 1, "magnetic_order": "none"}, "notes_on_the_results": {"notes": ["The longitudinal e is largest in size along (x, y, z) = (0.58, 0.58, 0.58), at +0.16 C/m². Of that, +0.03 comes from the electrons with the atoms held, and +0.13 from the atoms' shifts, to which the vibration at 58 cm⁻¹ (86% Rb and 10% O, by kinetic energy) gives +0.10.", "A plate's most nearly longitudinal thickness vibration has a coupling k² of up to 1.3%, with the plate's normal along (x, y, z) = (0.76, 0.53, 0.38). Along it, the static permittivity with the cell held is 5.1, and the stiffness against stretching is 46 GPa. A shear thickness vibration's k² is up to 3.1%, with the normal along (x, y, z) = (0.77, 0.64, 0.00). Its motion is along (x, y, z) = (0.00, 0.00, 1.00), with an e of 0.19 C/m² in size and a stiffness at zero field of 24.6 GPa. The static permittivity along that normal is 5.0.", "In a film that its substrate holds in the plane, the transverse coefficient e₃₁,f, which is the charge on its faces for a stretch in the plane, is up to 0.33 C/m² in size, with the film's normal along a. With that normal, e₃₁,f is −0.33 C/m² for a stretch along (x, y, z) = (0.00, 0.71, −0.71), against +0.33 for one across that. Of the −0.33, −0.03 comes from the electrons with the atoms held, and −0.30 from the atoms' shifts, to which the vibration at 58 cm⁻¹ (86% Rb and 10% O, by kinetic energy) gives −0.25. The harvesting figure e₃₁,f²/ε is up to 2.5 GPa, with the normal along a, where the film's relative permittivity is 5.0.", "In size, the largest longitudinal d is 2.9 pC/N, along (x, y, z) = (0.58, 0.58, 0.58). The largest voltage coefficient g of a plate with electrodes on its faces, which is d over the free crystal's permittivity, both along its normal, is 61.6 mV m/N, along (x, y, z) = (0.58, 0.58, 0.57). The largest shear coefficient of any cut is 9.5 pC/N in size, with the field along a, and the shear in the plane normal to the field. The crystal isn't polar, so an equal pressure on all sides gives no polarisation."]}, "run_times": {"this_property": ["r²SCAN DFPT Γ-point phonons, permittivity and Born charges with their ground state (36 atoms, 24 k-points, further k-points of its own for the field's response): 1.7 min on 16 vCPUs (Intel Xeon).", "r²SCAN single point with Berry-phase polarisation (36 atoms, 36 k-points): 50 s on 4 vCPUs (Intel Xeon).", "r²SCAN single point with Berry-phase polarisation, 6 runs (36 atoms, 36 k-points): 10 to 12 s each on 16 vCPUs (AMD EPYC), summing to 67 s.", "Together these used 49 vCPU-minutes."]}}